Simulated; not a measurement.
{"formula": "TiBe12", "space_group": "I4/mmm", "property": "the elastic constants, and the bulk, shear and Young's moduli", "method": {"name": "small strains, starting from the crystal as relaxed in optB88-vdW", "program": "VASP 6.6.1", "run_in": "optB88-vdW", "as_run": ["VASP strained the relaxed crystal, in optB88-vdW."], "in_general": "The cell is strained slightly along each independent direction, its atoms are relaxed, and the elastic constants are read from the stresses, in the ground state's own method and magnetic order. The moduli are Hill's means for a dense polycrystal at 0 K. They say how a perfect crystal gives at first, and nothing of when it yields or breaks. Our DFT code, VASP or ABINIT gives the forces and stresses, and our own scripts fit the constants to them. Outside our DFT code they also relax the atoms, and they correct VASP's stress for its cutoff."}, "notes": ["VASP strained the relaxed crystal, in optB88-vdW."], "values": {"bulk_modulus_in_GPa": 127, "shear_modulus_in_GPa": 132, "Young's_modulus_in_GPa": 295}, "structure": {"cell": {"a": 7.309, "c": 4.132}, "sites": [["Ti", "2a", 0, 0, 0], ["Be", "8f", 0.25, 0.25, 0.25], ["Be", "8i", 0.3511, 0, 0], ["Be", "8j", 0.2821, 0.5, 0]], "relaxed_in": "optB88-vdW", "starting_structure": "a calculated one from the Materials Project"}, "notes_on_the_results": {"notes": ["Elastic constants in GPa (atoms relaxed under strains of about 2%, x along a and y in the plane of a and b): C₁₁ = 349, C₁₂ = 2.9, C₁₃ = 35.6, C₃₃ = 297, C₄₄ = 123, C₆₆ = 115.", "A polycrystal, by Hill's mean: bulk modulus 127 GPa, shear modulus 132 GPa, Young's modulus 295 GPa, Poisson's ratio 0.11."]}, "run_times": {"this_calculation": ["The learned potential PET-OMat, finite-difference Hessian to precondition DFT's relaxation, 4 runs (13 atoms): 9 to 10 s each on 4 vCPUs (AMD EPYC), summing to 38 s.", "VASP, optB88-vdW relaxation in a fixed cell for the elastic constants, 4 runs (13 atoms, 14×14×14 k-mesh, 3 steps): 9.6 to 22 min each on 16 vCPUs (AMD EPYC), summing to 62 min.", "Together these used 17 vCPU-hours."]}}